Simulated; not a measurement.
{"formula": "Sr2Au3In4Bi", "space_group": "P-4m2", "property": "Mössbauer parameters", "of": {"nucleus": "197Au"}, "method": {"name": "r²SCAN", "program": "dft", "known_error": "Those of linear gold(I) were 11 to 38% too small, and those of square-planar gold(III) up to 1.9 mm/s off, most of all where the measured one is near zero."}, "notes": ["Spin–orbit coupling is left out, which can move the gradients at and beside Au, In and Bi. In our tests it moved some heavy elements' by next to nothing, and Bi's in Bi₂Se₃ by over half.", "The line was fitted to shifts from −1.47 to +2.45 mm/s, so one outside that range may be further off."], "caution": "Some of these results are doubtful; see the notes after them.", "values": {"sites": {"Au1": {"isomer_shift_mm_per_s": null, "quadrupole_splitting_mm_per_s": -1.17, "Vzz_1e21_V_per_m2": -11.0, "asymmetry": 0, "Vzz_axis": "along c"}, "Au2": {"isomer_shift_mm_per_s": null, "quadrupole_splitting_mm_per_s": -0.24, "Vzz_1e21_V_per_m2": -2.23, "asymmetry": 0.22, "Vzz_axis": "along c (towards a neighbouring In)"}}}, "structure": {"cell": {"a": 4.702, "c": 11.973}, "sites": [["Sr", "2g", 0, 0.5, 0.2612], ["Au", "1a", 0, 0, 0], ["Au", "2g", 0, 0.5, 0.6274], ["In", "1c", 0.5, 0.5, 0.5], ["In", "1d", 0, 0, 0.5], ["In", "2g", 0, 0.5, 0.851], ["Bi", "1b", 0.5, 0.5, 0]], "relaxed_in": "r²SCAN", "starting_structure": "a calculated one from the Alexandria database"}, "ground_state": {"method": "r²SCAN", "program": "dft", "energy_above_hull_meV_per_atom": 81, "magnetic_order": "none"}, "notes_on_the_results": {"notes": ["The parameters are for atoms at rest. Velocities are for the γ ray of 77.3 keV. The splitting has the sign of eQVzz, for the ground level's tabulated quadrupole moment Q of +547 mb (Stone, IAEA, INDC(NDS)-0833, 2021). A site's number counts its element's sites in the structure's order.", "At Au1 the isomer shift comes out as +2.74 mm/s.", "At Au2 the isomer shift comes out as +3.86 mm/s.", "At Au2, a coarser mesh of k-points changes the quadrupole splitting by 0.02 mm/s.", "By Löwdin's projections in the DFT code, Au1's d orbitals hold 9.70 electrons, and dxy + dx²−y² − (dxz + dyz)/2 − dz² is +0.02, with z along the axis of Vzz; Au2's d orbitals hold 9.63 electrons, and dxy + dx²−y² − (dxz + dyz)/2 − dz² is −0.01, with z along the axis of Vzz. These counts move charge from anions to cations, so they compare only between sites with like neighbours, and to about 0.03 electron. A positive imbalance makes Vzz more positive, but uneven p orbitals, which aren't counted, often outweigh it.", "The isomer shift is against a source in Pt, from the density at the nucleus by a straight line that is fitted to the measured shifts of 12 sites. It misses those by nearly a fifth of their range, so the shift isn't given as a value."]}, "run_times": {"this_property": ["r²SCAN single point with electric field gradients (10 atoms, 1,568 k-points): 2.6 min on 4 vCPUs (Intel Xeon).", "r²SCAN single point with electric field gradients on a coarser k-mesh as a check (10 atoms, 726 k-points): 61 s on 4 vCPUs (Intel Xeon).", "r²SCAN single point (10 atoms, 384 k-points): 49 s on 4 vCPUs (AMD EPYC).", "Together these used 18 vCPU-minutes."]}}